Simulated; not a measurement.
{"series": "Mg through openings in monolayer 1H-MoSe₂", "what_changes": "the opening", "about": "These values are gathered from the members' own records, and the series may have further members that aren't given here. A pair of members is compared in the methods that have both. The methods disagree on it if two put it in opposite orders, each by more than any stated margin, and it's otherwise too close to tell if one is within that margin. Signs are counted likewise. A percentage is null where the mean size is within the margin. Agreement between methods doesn't show that they're right.", "quantities": [{"quantity": "the barrier for one neutral atom to pass through, from where it lands on the upper face (0 where it falls into the opening; a low one can hide a deep trap, as it leaves out the energy to get away), in eV", "methods_and_checks": ["Plane-wave PAW DFT in our DFT code, on a neutral, free-standing sheet. r²SCAN+rVV10 (in TaS₂ and NbS₂, rev-vdW-DF2) relaxed the minima and paths, which the learned potential PET-MAD-S 1.6 proposed, and the other functionals are single points at its structures. The barriers are unchecked, as we found no measured one for a metal's passage through a known opening. Against related measurements, mostly on supported sheets or bulk crystals, r²SCAN+rVV10 missed two of our marks. Taking a top under the free atom's energy plus 0.3 eV as passable, it gave 4 of 5 reported outcomes (3 of them inferred with DFT's help), but not the only one that was blocked, Au at bilayer silica. For K on graphene it gave a binding 46% (0.46 eV) stronger, and a height just over 7% lower, than those on graphite, against marks of 25% and 7%. It met our marks on 6 bond lengths in graphene's holes (1.2% off on average; 4 are EXAFS fits of N-doped carbon powders) and on adatoms' sites and magnetism (5 of 6 right, but not Co's site). The search can miss a lower path or minimum. A second one, with other random starts and twice the effort, moved 5 of 58 random cases' barriers by over 0.1 eV: one down by 0.4 eV (53%), and four up by 8 to 14%. Another learned potential led DFT to a barrier over 0.1 eV lower in 2 of 27 (by 4 to 5%), and to such a deeper minimum in 1 of 28 (by 7% of its binding). Cells about twice as large moved 10 barriers by 0.05 eV on average (1.5% of their mean, but 45% of the smallest), and their binding energies by up to 7%, though the cases that depend most on the k-mesh weren't among them. In 4 cases VASP, on the same structures, differed by up to 0.02 eV in the barrier (at most 8%) and up to 0.13 eV in the binding energy (29% of that one)."]}, {"quantity": "the atom's binding energy in the deepest minimum that was found at the opening with the sheet's atoms in their places, from the free atom (positive where it binds), in eV", "methods_and_checks": ["Plane-wave PAW DFT in our DFT code, on a neutral, free-standing sheet. r²SCAN+rVV10 (in TaS₂ and NbS₂, rev-vdW-DF2) relaxed the minima and paths, which the learned potential PET-MAD-S 1.6 proposed, and the other functionals are single points at its structures. The barriers are unchecked, as we found no measured one for a metal's passage through a known opening. Against related measurements, mostly on supported sheets or bulk crystals, r²SCAN+rVV10 missed two of our marks. Taking a top under the free atom's energy plus 0.3 eV as passable, it gave 4 of 5 reported outcomes (3 of them inferred with DFT's help), but not the only one that was blocked, Au at bilayer silica. For K on graphene it gave a binding 46% (0.46 eV) stronger, and a height just over 7% lower, than those on graphite, against marks of 25% and 7%. It met our marks on 6 bond lengths in graphene's holes (1.2% off on average; 4 are EXAFS fits of N-doped carbon powders) and on adatoms' sites and magnetism (5 of 6 right, but not Co's site). The search can miss a lower path or minimum. A second one, with other random starts and twice the effort, moved 5 of 58 random cases' barriers by over 0.1 eV: one down by 0.4 eV (53%), and four up by 8 to 14%. Another learned potential led DFT to a barrier over 0.1 eV lower in 2 of 27 (by 4 to 5%), and to such a deeper minimum in 1 of 28 (by 7% of its binding). Cells about twice as large moved 10 barriers by 0.05 eV on average (1.5% of their mean, but 45% of the smallest), and their binding energies by up to 7%, though the cases that depend most on the k-mesh weren't among them. In 4 cases VASP, on the same structures, differed by up to 0.02 eV in the barrier (at most 8%) and up to 0.13 eV in the binding energy (29% of that one)."], "members": [{"member": "O in place of one Se of the upper face", "r²SCAN+rVV10": 1.21, "HSE06+rVV10": 1.11, "rev-vdW-DF2": 1.03, "RPBE": 0.56}, {"member": "no defect", "note": "At the top an electronic state lies 0.11 eV under the one that the band followed. Its energy is given, though the structure isn't that state's own saddle.", "r²SCAN+rVV10": 0.43, "HSE06+rVV10": 0.39, "rev-vdW-DF2": 0.35, "RPBE": 0.01}, {"member": "one Mo vacancy", "r²SCAN+rVV10": 5.06, "HSE06+rVV10": 5.21, "rev-vdW-DF2": 4.26, "RPBE": 3.97}, {"member": "one Se vacancy in the upper face", "r²SCAN+rVV10": 2.04, "HSE06+rVV10": 2.3, "rev-vdW-DF2": 1.45, "RPBE": 1.14}, {"member": "two Se vacancies, one in each face and as close as they can be", "r²SCAN+rVV10": 1.46, "HSE06+rVV10": 1.64, "rev-vdW-DF2": 1.05, "RPBE": 0.7}, {"member": "a vacancy of one Mo and three of its Se neighbours (cut from the upper face)", "r²SCAN+rVV10": 2.77, "HSE06+rVV10": 2.82, "rev-vdW-DF2": 2.32, "RPBE": 2.08}, {"member": "two neighbouring empty Se columns", "r²SCAN+rVV10": 2.43, "HSE06+rVV10": 2.44, "rev-vdW-DF2": 2.06, "RPBE": 1.66}, {"member": "a vacancy of one Mo and all its six Se neighbours", "r²SCAN+rVV10": 4.08, "HSE06+rVV10": 3.91, "rev-vdW-DF2": 3.59, "RPBE": 3.44}], "agreement": {"margin": 0.1, "all methods": {"on_each_member's_sign": {"agree": 7, "disagree": 0, "too_close_to_tell": 1}, "on_each_pair's_order": {"agree": 27, "disagree": 0, "too_close_to_tell": 1}}, "HSE06+rVV10 against r²SCAN+rVV10": {"on_each_member's_sign": {"agree": 8, "disagree": 0}, "on_each_pair's_order": {"agree": 28, "disagree": 0}, "mean_difference": 0.0425, "mean_absolute_difference_as_percent_of_the_mean_size": 4.9, "mean_absolute_difference_in_changes_between_members_as_percent_of_their_mean_size": 9.8}, "rev-vdW-DF2 against r²SCAN+rVV10": {"on_each_member's_sign": {"agree": 8, "disagree": 0}, "on_each_pair's_order": {"agree": 27, "disagree": 0, "too_close_to_tell": 1}, "mean_difference": -0.421, "mean_absolute_difference_as_percent_of_the_mean_size": 17.3, "mean_absolute_difference_in_changes_between_members_as_percent_of_their_mean_size": 14.7}, "RPBE against r²SCAN+rVV10": {"on_each_member's_sign": {"agree": 7, "disagree": 0, "too_close_to_tell": 1}, "on_each_pair's_order": {"agree": 28, "disagree": 0}, "mean_difference": -0.74, "mean_absolute_difference_as_percent_of_the_mean_size": 30.4, "mean_absolute_difference_in_changes_between_members_as_percent_of_their_mean_size": 12.6}}}]}